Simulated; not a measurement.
{"material": "amorphous Y₈₃Si₁₇ oxide", "nominal_atomic_percent": {"O": 61.32, "Si": 6.58, "Y": 32.11}, "how_its_cells_were_made": "The learned potential PET-MAD-S 1.6 cooled 6 melts of about 100 atoms (starting temperature 3600 to 4200 K) at 80 to 240 K/ps, with its pressure corrected to DFT's, to 45% of their starting temperature, and then to 300 K in a few ps. VASP, in r²SCAN+rVV10 without spin, then relaxed each glass's atoms and volume at 0 K. Springs kept the hot anions from pairing. So fast a quench leaves more disorder than a real glass has, and the composition may really crystallise or unmix.", "cell": "Number 1 of 6. One cell's values scatter about the glass's.", "atoms_in_the_cell": {"O": 62, "Si": 7, "Y": 32}, "structure": {"method": "A learned potential's quench, last relaxed in r²SCAN+rVV10 by our DFT code.", "cubic_cell_side_angstrom": 11.341, "positions_angstrom": {"O": [[1.19, 4.53, 7.87], [6.33, 4.22, 7.81], [2.03, 1.94, 8.9], [4.7, 3.23, 1.68], [2.63, 4.39, 3.0], [0.67, 8.98, 11.33], [1.92, 0.18, 6.17], [8.57, 1.6, 3.6], [3.32, 6.14, 7.68], [8.96, 7.06, 4.97], [6.99, 3.7, 11.27], [9.32, 4.27, 7.66], [4.74, 1.08, 4.95], [0.24, 0.43, 10.16], [9.72, 6.36, 10.76], [2.33, 10.57, 9.17], [1.06, 5.87, 10.35], [3.13, 5.18, 0.54], [0.19, 2.41, 4.77], [0.06, 5.05, 2.81], [6.06, 8.46, 1.18], [5.64, 0.73, 10.79], [0.69, 8.29, 5.08], [6.44, 9.67, 4.31], [6.68, 9.96, 7.54], [2.6, 7.55, 2.1], [6.22, 7.02, 4.14], [6.33, 0.68, 2.15], [6.42, 7.1, 7.44], [10.4, 1.91, 7.48], [5.61, 1.22, 8.0], [0.91, 3.24, 0.51], [2.56, 1.16, 2.77], [1.87, 5.96, 5.69], [8.66, 6.94, 1.92], [8.65, 4.32, 5.0], [2.65, 0.82, 11.23], [9.13, 9.45, 10.37], [7.57, 1.47, 6.06], [4.74, 5.76, 2.6], [0.03, 0.99, 1.66], [9.35, 3.92, 1.3], [9.87, 9.64, 4.37], [3.12, 3.6, 6.46], [7.16, 4.85, 2.67], [9.48, 9.95, 7.72], [0.43, 8.02, 7.97], [0.78, 10.33, 3.31], [11.13, 7.89, 2.69], [4.06, 9.06, 7.55], [5.78, 4.51, 4.94], [3.68, 10.26, 2.08], [9.16, 6.99, 7.79], [10.6, 3.59, 9.73], [6.17, 9.46, 10.15], [6.71, 6.93, 10.35], [8.48, 2.06, 9.21], [8.73, 9.77, 1.87], [4.29, 3.98, 9.6], [3.62, 8.77, 4.85], [4.28, 7.66, 10.5], [8.68, 1.02, 0.84]], "Si": [[11.32, 9.03, 3.82], [2.41, 5.01, 6.89], [1.86, 0.63, 9.81], [5.74, 8.12, 10.98], [9.68, 2.96, 8.53], [3.8, 4.57, 1.88], [5.99, 5.46, 3.66]], "Y": [[6.04, 2.67, 9.65], [7.83, 5.57, 0.4], [5.58, 8.61, 6.11], [9.45, 2.5, 5.44], [4.72, 10.7, 8.81], [1.29, 2.07, 6.73], [7.83, 8.46, 8.77], [1.62, 10.74, 1.32], [7.23, 10.77, 0.47], [9.34, 5.43, 3.4], [7.43, 2.68, 1.79], [4.33, 1.09, 1.36], [7.79, 5.52, 6.59], [3.0, 11.1, 4.43], [8.0, 8.38, 3.47], [9.94, 8.29, 0.69], [2.21, 3.9, 10.08], [11.11, 5.01, 0.64], [10.8, 5.85, 8.76], [9.81, 0.11, 2.75], [4.48, 8.36, 2.84], [1.13, 2.74, 2.8], [6.65, 0.44, 4.31], [5.15, 5.84, 8.82], [10.14, 8.35, 6.38], [11.18, 9.76, 9.3], [10.39, 1.95, 11.29], [2.34, 8.1, 6.73], [5.24, 2.8, 6.33], [7.95, 0.37, 7.77], [2.34, 7.31, 11.34], [1.57, 6.35, 3.59]]}}, "density": {"method": "The volume that VASP's r²SCAN+rVV10 gave after the learned potential's quench.", "known_error": "It was 4% from the measured density (root mean square) in 45 oxide glasses and dense films.", "g_per_cm3": 4.59}, "thermal_conductivity": {"method": "Calculated by the harmonic theory of Allen and Feldman, in r²SCAN+rVV10 without spin, by our plane-wave PAW DFT code. That relaxed the cell's atoms again at its volume, to 0.003 eV/Å, and found its force constants by perturbation theory, at 500 eV and Γ. They were interpolated to 4×4×4 wavevectors, with the long-ranged forces of the Born charges. A mode's diffusivity sums its couplings to the others by the heat flux, and we gave that sum's delta function a Gaussian's standard deviation of 1 meV, which is four spacings of the lower half of the modes. The modes have Bose–Einstein statistics, and the structure is frozen at every temperature. Anharmonicity, the long free paths of sound waves, any electrons' heat and a film's interfaces are left out.", "known_error": "It usually reads low, and it failed its check on films. For about 55 bulk oxide glasses at room temperature, it gave a median 0.8 of the measured value, and 0.65 to 1.1 for eight in ten. About a quarter of those were measured as diffusivities, which we multiplied by our own heat capacities. For 19 oxide and nitride films the median was 0.8 too, but that range was 0.5 to 1.6, and it predicted the changes between one laboratory's films no better than assuming none. In–Zn and In–Ga–Zn oxides read 0.45 to 0.75, and no oxide of Hf or Zr could be checked. Other temperatures are nearly unchecked, and the cold values can be much lower still, as Si₃N₄'s was at 100 K.", "at_300_k_w_per_m_k": 0.84, "along_x_y_and_z_at_300_k_w_per_m_k": [0.876, 0.797, 0.847], "by_temperature_w_per_m_k": {"100 K": 0.468, "150 K": 0.624, "200 K": 0.726, "250 K": 0.794, "300 K": 0.84, "400 K": 0.896, "500 K": 0.926, "600 K": 0.945}}, "dielectric_response": {"method": "Perturbation theory in r²SCAN+rVV10 by our DFT code, on a shifted 2×2×2 mesh, with the ions' part from the harmonic modes at Γ. One soft mode can dominate that part in a cell.", "known_error": "These weren't themselves checked against measurements. In 356 oxide cells both constants were a median 2% above those of a method in VASP, whose static constant erred by about 25% against measured oxides. That one was 1.6 to 1.8 times too high for five of nine films with much La or Zr, and only 0.4 to 0.6 of the four highest measured constants, those of Nb₂O₅, SrTa₂O₆, LaLuO₃ and a bismuth borate.", "electronic_dielectric_constant": 3.54, "static_dielectric_constant": 14.6, "mean_born_charges_e": {"O": -2.23, "Si": 3.15, "Y": 3.64}}, "notes_on_the_results": {"remarks": ["2 of the 6 melts showed Bragg peaks at first, and ended amorphous only when cooled again, faster."]}, "run_times": ["r²SCAN+rVV10 relaxation, perturbation theory with a field and Allen–Feldman sums in our DFT code (101 atoms): 604 s on 16 vCPUs (AMD EPYC)."]}